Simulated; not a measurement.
{"formula": "BaFe2Al9", "space_group": "P6/mmm", "property": "relaxed structure and formation energy", "method": {"name": "r²SCAN", "program": "dft", "known_error": "On magnetic metals in our tests, it missed measured formation enthalpies by 0.08 eV per atom and volumes by 2% on average."}, "notes": ["A learned potential took the relaxation's first steps, and DFT finished it. No distortion of lower symmetry was looked for, except any that an order of spins or orbitals brings, so the crystal may be unstable against one.", "The hull is built from a list of measured and predicted phases of these elements, in the same method. Most of those were relaxed by a learned potential and then loosely by DFT, which in a few left the potential's cell as it was.", "In our tests the cohesive energies of 22 transition metals missed by 0.4 eV per atom on average, and a compound carries its elements' errors in proportion.", "The states at the Fermi level are averaged over about 0.1 eV.", "A label such as Al1 counts that element's sites, in the structure's order.", "The formation energy is relative to bcc Ba, ferromagnetic bcc Fe and fcc Al.", "Our list of phases has no other structure of this formula, so none was compared.", "r²SCAN puts the magnetic metals Cr, Fe and Co too low in energy beside many of their compounds, so one that has been made can seem unstable, most of all where that element is among its competing phases. In our tests, the formation energies of CoSb, Co₂P, Zr₂Co, HfCo₂, FeGe, FeSi and Cr₃Si lay about 0.1 to 0.2 eV per atom above measured ones, but those of Pt's alloys with Cr or Fe (CrPt₃, FePt, FePt₃ and Fe₃Pt) lay about as far below.", "r²SCAN can give a metal moments that are too large, or that the real one lacks, and can choose the wrong order."], "values": {"formation_energy_eV_per_atom": -0.265, "energy_above_hull_meV_per_atom": 0, "cohesive_energy_eV_per_atom": 3.91, "band_gap_eV": 0.0, "states_at_fermi_level_per_eV_per_atom": 0.46, "unenhanced_sommerfeld_coefficient_mJ_per_K2_per_mol_of_atoms": 1.09, "density_g_per_cm3": 3.76, "volume_Å3_per_atom": 18.08, "magnetic_order": "antiferromagnetic", "kind_of_order_is_decided_in_this_method": true, "net_moment_μB_per_formula_unit": 0.0, "dimensions_of_bonding": 3, "is_polar": false, "nearest_neighbours_Å": {"Fe–Al": 2.3, "Ba–Al": 3.59}, "neighbours": {"Ba": "18 Al (12 at 3.59 and 6 at 3.99 Å) and 2 Ba at 3.94 Å", "Fe": "9 Al (3 at 2.30 and 6 at 2.54 Å)", "Al1": "2 Fe at 2.30 Å (180° apart), 8 Al at 2.84 Å and 2 Ba at 3.99 Å [6 more Al at 3.94 to 3.99 Å]", "Al2": "2 Fe at 2.54 Å, 8 Al (2 at 2.79, 4 at 2.84 and 2 at 3.00 Å) and 2 Ba at 3.59 Å"}, "shortest_distances_of_other_pairs_Å": {"Fe–Fe": 3.94}, "lowest_mixture_of_other_formulas": [{"formula": "BaAl4", "space_group": "I4/mmm", "share_of_atoms": 0.417, "formation_energy_eV_per_atom": -0.28, "structure_is_from": "the Materials Project"}, {"formula": "FeAl2", "space_group": "I4/mmm", "share_of_atoms": 0.3, "formation_energy_eV_per_atom": -0.251, "structure_is_by_analogy": true}, {"formula": "Fe4Al13", "space_group": "C2/m", "share_of_atoms": 0.283, "formation_energy_eV_per_atom": -0.221, "structure_is_from": "the Materials Project"}], "energy_above_that_mixture_meV_per_atom": -11}, "measured": ["Measured: band gap 0 eV (hexagonal BaFe2Al9 type, metallic, no gap).", "Measured: density 3.64 g/cm³ (single crystal, measured density)."], "structure": {"cell": {"a": 7.979, "c": 3.936}, "sites": [["Ba", "1a", 0, 0, 0], ["Fe", "2c", "1/3", "2/3", 0], ["Al", "3f", 0.5, 0, 0], ["Al", "6m", 0.2169, 0.4338, 0.5]], "relaxed_in": "r²SCAN", "before_relaxation": {"source": "a calculated one from the Materials Project", "space_group": "P6/mmm", "cell": {"a": 7.941, "c": 3.95}, "sites": [["Ba", "1a", 0, 0, 0], ["Fe", "2c", "1/3", "2/3", 0], ["Al", "3f", 0.5, 0, 0], ["Al", "6m", 0.2183, 0.4366, 0.5]]}}, "notes_on_the_results": {"notes": ["The relaxed crystal is itself among the listed phases, one from the Materials Project, and the Materials Project or the COD lists a sample in its space group."]}, "run_times": {"relaxation_and_ground_state": ["r²SCAN single point, 7 runs (12 atoms): from 5 s (250 k-points, light settings) to 51 s (250 k-points, spin-polarised, light settings) on 4 vCPUs, summing to 2.6 min.", "r²SCAN single point, 13 runs (spin-polarised): from 5 s (24 atoms, 5×5×5 k-mesh, light settings) to 77 s (24 atoms, 180 k-points, light settings) on 16 vCPUs, summing to 6.1 min.", "r²SCAN relaxation, 6 runs: from 20 s (12 atoms, 250 k-points, 4 steps) to 5.3 min (24 atoms, 84 k-points, spin-polarised, 4 steps) on 16 vCPUs, summing to 11 min.", "r²SCAN single point with band energies (24 atoms, 7×7×7 k-mesh, bands at 80 k-points, spin-polarised): 69 s on 16 vCPUs (Intel Xeon).", "Together these used 5.0 vCPU-hours."]}}